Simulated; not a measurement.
{"material": "amorphous HfAl₂O₅", "defect": "Ce in place of Hf", "method": "These results are calculated by density functional theory, in the hybrid HSE06 unless a key names another functional. The film is modelled by 6 periodic cells, with no surface, which were chosen from 8 for a low energy and a wide gap. First the learned potential PET-MAD-S 1.6 quenched them from the melt at about 70 K/ps, with springs to keep hot anions from pairing. r²SCAN then aged each by keeping whichever of over 100 local disturbances lowered it, and r²SCAN+rVV10 relaxed it to zero stress. Plain r²SCAN then relaxed its atoms once more. Each site is a random Hf atom of a cell. The film only relaxes about the defect, and isn't melted or annealed with it, so an impurity that was there during growth may be bonded otherwise. Our plane-wave PAW DFT code relaxed each charge at fixed volume and spin, first in r²SCAN (500 eV) from distorted starts and from the neighbouring charges' structures, and then in HSE06 (450 eV) from the best of those, at the k-point (¼, ¼, ¼), with Γ too for the band edges. Spin–orbit coupling and zero-point motion are left out. Charged cells have Kumagai and Oba's correction, and vertical levels that of Gake et al., both in our own code, with the film's dielectric constants from perturbation theory in r²SCAN, at Γ in one to three of its cells.", "known_error": "In our tests, mostly on vacancies, H and main-group guests in oxides and nitrides, a site's thermodynamic level in HSE06 moved by 0.05 eV in VASP at the same structures (root mean square), by 0.2 in a cell four times as large, and by 0.2 with 60% more starts, which moved a mean of six sites by 0.1. Most hardly moved, and a few by 1 eV or more. Those starts moved HSE06's vertical levels by 0.4 eV, and formation energies in both HSE06 and r²SCAN by 0.2, apart from two sites in Si₃N₄. Where we compared them, HSE06's gaps of such cells lay from about 1.5 eV under measured ones (SiO₂ and AlN) to about 1 over (Nb₂O₅), so whether a level near an edge is in a real film's gap isn't settled.", "check_against_measurements": "In HSE06, eleven vertical levels in amorphous oxides were 0.9 eV from measured absorption, photoemission and detrapping energies (root mean square), which misses our bar of 0.6, though an absorption also has the attraction that these leave out. The error in a change was 1.2 eV, against 2.1 for predicting none. HSE06's thermodynamic levels in two silicate glasses failed against redox potentials in melts: under 80% of pairs were in order, and changes were worse than predicting none. A melt compensates each charge and these cells don't, and the errors follow the defect's charge, by about 1 eV for each unit.", "definitions": "A level is the Fermi level at which two relaxed charges are equal in energy, whatever barrier lies between them. A vertical level keeps the atoms of its first charge, and has no attraction between electron and hole. Each method's edges are its own highest filled and lowest empty levels of the same cell with nothing added. They can be tail states, and they and the film's own traps can lie on the miscoordinated atoms that a fast quench leaves. U is the level at which a charge gains an electron less that at which it loses one. It is given only at sites where every carrier is on or beside the defect, and the spin on the Ce changes in both steps with no bond between anions made or broken, so its mean needn't be the difference of the mean levels. A carrier counts as spread if under about half of it lies in a sphere of 15 atoms' volume. So small a cell can't hold a shallow, hydrogen-like state. A state with no unpaired electron is spin-restricted. Each method has its own state of each charge, which is the lowest that it found, except that one with a spread carrier has to be 0.7 eV lower to count, and one with a carrier trapped elsewhere 0.5 eV. Charges that weren't tried can be lower, as the film itself can trap further carriers. A bond is any contact within 0.45 Å of the covalent radii's sum that no third atom bridges at over 80°. Formation energies have the Fermi level at the method's own valence edge, and exchange atoms with fcc Ce and hcp Hf. They leave out what the glass itself gained, where undoing the defect shows a gain. If the Ce held all the change, its formal valence would be the charge plus 4. An atom's spin or share is that in its Voronoi cell.", "charges_tried": ["+1", "0", "−1"], "site": "1 of 6", "place_angstrom": [4.54, 4.37, 6.23], "bonds_of_the_Hf_that_was_there_in_r2scan": "O at 1.96, O at 1.98, O at 2.08, O at 2.11, O at 2.18, O at 2.25 Å", "the_host_cells_atoms_by_number_of_bonds_in_r2scan": {"Al": {"4": 7, "5": 19, "6": 2}, "Hf": {"5": 1, "6": 4, "7": 8, "8": 1}, "O": {"2": 2, "3": 48, "4": 20}}, "structure_before_relaxing_made_from_the_r2scan_host": {"lattice_angstrom": [[10.701, 0.429, -0.087], [0.432, 10.55, 0.058], [-0.091, 0.06, 11.03]], "positions_angstrom": {"Al1": [8.18, 1.33, 3.96], "Al2": [1.84, 8.14, 5.42], "Al3": [6.03, 7.65, 1.26], "Al4": [7.5, 6.1, 3.25], "Al5": [4.05, 1.26, 1.24], "Al6": [1.04, 1.0, 4.58], "Al7": [5.02, 3.07, 10.17], "Al8": [5.67, 1.06, 7.17], "Al9": [3.54, 5.79, 11.49], "Al10": [9.41, 4.62, 0.32], "Al11": [4.93, 4.91, 3.36], "Al12": [7.87, 7.43, 9.69], "Al13": [9.04, 1.75, 6.68], "Al14": [6.92, 3.25, 7.72], "Al15": [5.75, 8.58, 8.24], "Al16": [3.57, 0.97, 8.9], "Al17": [7.53, 7.32, 6.59], "Al18": [1.52, 2.68, 6.97], "Al19": [4.56, 9.72, 5.93], "Al20": [3.55, 9.8, 3.42], "Al21": [8.38, 9.15, 2.15], "Al22": [6.75, 5.09, 10.49], "Al23": [5.56, 7.41, 4.66], "Al24": [1.27, 4.99, 5.55], "Al25": [7.17, 3.0, 2.05], "Al26": [10.53, 2.21, 2.16], "Al27": [9.54, 9.46, 4.95], "Al28": [5.02, 1.67, 4.08], "Hf29": [1.59, 10.29, 7.63], "Hf30": [3.28, 8.94, -0.15], "Hf31": [6.68, 10.73, 10.71], "Hf32": [8.6, 4.65, 5.59], "Hf33": [10.26, 10.85, 10.45], "Hf34": [10.01, 4.77, 8.39], "Hf35": [0.98, 8.99, 2.26], "Hf36": [10.34, 6.63, 2.71], "Hf37": [1.98, 3.88, 2.41], "Hf38": [2.85, 7.07, 8.22], "Hf39": [10.35, 7.93, 7.48], "Hf40": [1.39, 2.87, 10.62], "Hf41": [0.49, 6.99, 10.68], "O42": [7.77, 4.12, 0.75], "O43": [2.21, -0.12, 9.38], "O44": [5.91, 6.91, 2.87], "O45": [2.28, 8.47, 3.8], "O46": [3.92, 5.57, 7.66], "O47": [8.78, 2.19, 2.43], "O48": [4.36, 7.45, 0.81], "O49": [1.09, 3.23, 8.57], "O50": [11.25, 6.41, 8.71], "O51": [6.91, 9.18, 9.52], "O52": [6.84, 9.27, 1.28], "O53": [7.34, 1.5, 7.35], "O54": [7.25, 6.62, 4.98], "O55": [9.96, 6.26, 0.68], "O56": [0.4, 1.39, 6.24], "O57": [4.9, 4.82, 10.82], "O58": [1.22, 8.4, 8.51], "O59": [2.63, 2.28, 1.32], "O60": [0.47, 9.01, 6.15], "O61": [5.11, 2.75, 7.21], "O62": [5.61, 2.14, 0.77], "O63": [2.95, 10.68, 4.95], "O64": [8.56, 2.8, 5.08], "O65": [6.7, 4.52, 6.45], "O66": [4.15, 0.7, 2.89], "O67": [4.6, 5.9, 4.83], "O68": [1.1, 2.42, 3.57], "O69": [1.18, 7.02, 1.69], "O70": [2.02, 4.62, 0.33], "O71": [8.42, 10.05, 3.61], "O72": [3.07, 8.68, 6.64], "O73": [6.48, 3.74, 9.33], "O74": [4.26, 8.16, 9.1], "O75": [5.04, 10.22, 7.71], "O76": [9.79, 9.53, 1.17], "O77": [8.03, 0.95, 10.65], "O78": [5.19, 0.65, 5.5], "O79": [3.66, 5.06, 2.17], "O80": [6.91, 6.78, 0.01], "O81": [4.58, 10.53, 11.15], "O82": [8.78, 3.42, 7.53], "O83": [1.17, 5.21, 3.82], "O84": [10.11, 3.74, 10.13], "O85": [3.32, 2.5, 9.88], "O86": [9.06, 6.25, 7.04], "O87": [5.36, 1.34, 9.22], "O88": [10.69, 4.52, 6.23], "O89": [0.11, 0.19, 3.27], "O90": [10.96, 1.52, 0.46], "O91": [6.58, 1.87, 3.36], "O92": [1.4, 6.61, 6.29], "O93": [8.47, 5.59, 9.7], "O94": [8.94, 0.54, 5.42], "O95": [8.76, 8.59, 6.32], "O96": [2.52, 6.86, 10.29], "O97": [2.85, 9.69, 1.76], "O98": [2.57, 1.3, 7.43], "O99": [10.47, 8.35, 3.78], "O100": [6.9, 7.16, 8.23], "O101": [4.43, 3.36, 4.22], "O102": [6.62, 4.52, 2.99], "O103": [9.51, 8.24, 9.44], "O104": [2.5, 3.84, 6.05], "O105": [8.4, 7.4, 2.43], "O106": [5.84, 8.25, 6.37], "O107": [10.1, 0.73, 8.36], "O108": [1.08, 8.97, 11.05], "O109": [10.76, 3.94, 1.51], "O110": [9.09, 5.32, 3.73], "O111": [4.79, 8.92, 4.29], "Ce112": [4.54, 4.37, 6.23]}}, "gap_in_hse06_ev": 5.98, "gap_in_r2scan_ev": 4.72, "levels": [{"charges": "+1/0", "above_valence_edge_in_hse06_ev": 1.15, "below_conduction_edge_in_hse06_ev": 4.83, "above_valence_edge_in_r2scan_ev": 0.37, "notes_on_hse06": ["Here a carrier lies mainly on the film's atoms beyond the defect's first neighbours at charge +1, in a trap that the film has anyway or that the defect made."]}, {"charges": "0/−1", "above_valence_edge_in_hse06_ev": 3.65, "below_conduction_edge_in_hse06_ev": 2.33, "above_valence_edge_in_r2scan_ev": 3.11}], "vertical_levels": [{"from_charge": "0", "to_charge": "−1", "above_valence_edge_in_hse06_ev": 5.06, "below_conduction_edge_in_hse06_ev": 0.92}, {"from_charge": "−1", "to_charge": "0", "above_valence_edge_in_hse06_ev": 2.28, "below_conduction_edge_in_hse06_ev": 3.7}], "states_in_hse06": [{"charge": "+1", "unpaired_electrons": 1, "carriers": "some trapped elsewhere in the film", "lowest_of_the_charges_tried_at_fermi_levels": "below 1.15 eV", "formation_energy_in_r2scan_ev": 0.92, "correction_included_in_hse06_ev": 0.12, "bonds_of_the_added_Ce": "O at 2.06, O at 2.06, O at 2.19, O at 2.24, O at 2.32, O at 2.48 Å", "atoms_with_most_spin": [{"atom": "O64", "spin": 0.8, "from_the_added_atom_angstrom": 4.9, "bonds": "Al at 1.86, Hf at 2.07 Å"}], "other_minima": [{"uncorrected_energy_over_this_in_hse06_ev": 0.55, "unpaired_electrons": 1}, {"uncorrected_energy_over_this_in_hse06_ev": 0.88, "unpaired_electrons": 1, "carriers": "on or beside the defect"}], "unpaired_electrons_tried_in_either_method": [1], "starts": {"HSE06": 3, "r²SCAN": 9}, "largest_force_ev_per_angstrom": 0.049, "relaxed_positions_of_atoms_that_moved_over_0.15_angstrom": {"Al13": [9.11, 1.47, 7.06], "O46": [3.83, 5.54, 7.8], "O53": [7.37, 1.38, 7.5], "O64": [8.9, 2.86, 4.65], "O65": [6.88, 4.38, 6.42], "O82": [8.88, 3.28, 7.43], "O94": [8.85, 0.72, 5.48], "O101": [4.32, 3.34, 4.02]}}, {"charge": "0", "unpaired_electrons": 0, "lowest_of_the_charges_tried_at_fermi_levels": "above 1.15 eV and below 3.65 eV", "formation_energy_in_r2scan_ev": 1.3, "bonds_of_the_added_Ce": "O at 2.06, O at 2.07, O at 2.20, O at 2.24, O at 2.29, O at 2.51 Å", "unpaired_electrons_tried_in_either_method": [0], "starts": {"HSE06": 1, "r²SCAN": 8}, "largest_force_ev_per_angstrom": 0.024, "relaxed_positions_of_atoms_that_moved_over_0.15_angstrom": {"O46": [3.8, 5.53, 7.84], "O65": [6.83, 4.51, 6.54], "O101": [4.34, 3.35, 4.02]}}, {"charge": "−1", "unpaired_electrons": 1, "carriers": "on or beside the defect", "lowest_of_the_charges_tried_at_fermi_levels": "above 3.65 eV", "formation_energy_in_r2scan_ev": 4.41, "correction_included_in_hse06_ev": 0.11, "bonds_of_the_added_Ce": "O at 2.16, O at 2.18, O at 2.29, O at 2.31, O at 2.36, O at 2.91 Å", "atoms_with_most_spin": [{"atom": "Ce112", "spin": 0.99}], "unpaired_electrons_tried_in_either_method": [1], "starts": {"HSE06": 1, "r²SCAN": 8}, "largest_force_ev_per_angstrom": 0.024, "relaxed_positions_of_atoms_that_moved_over_0.15_angstrom": {"Al8": [5.78, 1.0, 7.02], "Hf37": [2.15, 3.84, 2.48], "O46": [3.67, 5.47, 8.12], "O61": [5.26, 2.62, 7.28], "O65": [6.9, 4.49, 6.58], "O67": [4.52, 5.99, 4.69], "O79": [3.64, 5.22, 2.12], "O82": [8.88, 3.32, 7.58], "O101": [4.16, 3.32, 3.77], "O104": [2.4, 3.75, 5.95], "Ce112": [4.55, 4.49, 6.41]}}]}